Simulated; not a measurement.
{"material": "amorphous Al₅₄Y₃₁Si₁₅ oxide", "nominal_atomic_percent": {"Al": 20.97, "O": 61.17, "Si": 5.83, "Y": 12.04}, "how_its_cells_were_made": "The learned potential PET-MAD-S 1.6 cooled 6 melts of about 101 atoms (starting temperature 3400 to 3900 K) at 74 to 86 K/ps, with its pressure corrected to DFT's, to 45% of their starting temperature, and then to 300 K in a few ps. VASP, in r²SCAN+rVV10 without spin, then relaxed each glass's atoms and volume at 0 K. Springs kept the hot anions from pairing. So fast a quench leaves more disorder than a real glass has, and the composition may really crystallise or unmix.", "cell": "Number 6 of 6. One cell's values scatter about the glass's.", "atoms_in_the_cell": {"Al": 20, "O": 60, "Si": 6, "Y": 12}, "structure": {"method": "A learned potential's quench, last relaxed in r²SCAN+rVV10 by our DFT code.", "cubic_cell_side_angstrom": 10.641, "positions_angstrom": {"Al": [[7.36, 7.21, 7.51], [2.53, 6.75, 8.38], [5.01, 2.92, 4.55], [5.63, 4.6, 7.29], [1.1, 9.27, 9.4], [1.14, 5.77, 5.77], [4.04, 9.27, 7.97], [1.09, 1.98, 2.5], [0.67, 8.94, 4.13], [3.17, 8.0, 5.52], [10.33, 6.35, 8.49], [2.36, 10.34, 0.94], [8.94, 9.74, 2.65], [7.76, 2.5, 6.65], [0.08, 3.5, 7.54], [9.25, 7.13, 4.73], [7.17, 1.58, 3.67], [7.84, 4.59, 9.42], [2.82, 3.42, 5.78], [6.71, 6.61, 4.96]], "O": [[4.55, 3.92, 3.18], [3.72, 7.1, 4.13], [10.4, 2.09, 1.41], [7.11, 6.26, 9.04], [0.45, 2.24, 4.14], [4.77, 9.3, 2.88], [7.7, 2.96, 2.58], [1.7, 2.95, 7.0], [7.12, 8.97, 8.02], [6.75, 8.05, 0.7], [4.35, 9.06, 6.24], [9.25, 9.93, 0.97], [10.42, 8.27, 5.48], [3.45, 2.01, 5.01], [0.37, 5.27, 7.27], [1.0, 7.49, 8.88], [2.37, 6.85, 6.57], [8.01, 5.69, 4.25], [10.63, 0.46, 6.21], [9.88, 7.34, 0.65], [7.1, 3.73, 7.88], [5.1, 10.62, 8.39], [4.17, 7.01, 1.63], [0.17, 2.57, 9.05], [9.56, 5.1, 9.44], [8.89, 8.09, 3.25], [6.68, 2.69, 5.2], [7.48, 0.02, 2.87], [9.11, 7.44, 7.97], [5.37, 1.43, 3.41], [6.14, 6.14, 6.55], [6.94, 4.81, 0.58], [9.36, 3.23, 6.47], [8.36, 3.02, 10.44], [1.99, 3.36, 1.93], [1.42, 5.99, 1.09], [1.64, 8.69, 0.47], [2.39, 9.82, 8.27], [2.2, 9.28, 4.8], [3.3, 2.68, 9.74], [2.21, 0.59, 2.49], [1.28, 0.34, 10.32], [4.02, 4.65, 0.54], [2.15, 4.71, 4.83], [7.36, 0.02, 9.89], [10.32, 10.38, 3.68], [4.0, 7.67, 8.82], [4.79, 4.82, 8.8], [2.31, 5.17, 9.14], [8.69, 1.48, 4.68], [9.54, 4.86, 2.07], [6.09, 2.13, 0.76], [6.15, 7.1, 3.39], [10.44, 5.82, 4.69], [4.0, 0.18, 0.64], [0.94, 7.91, 2.78], [7.85, 7.75, 5.78], [10.08, 9.81, 8.91], [4.52, 3.91, 6.14], [7.58, 0.82, 7.36]], "Si": [[3.54, 4.27, 9.68], [7.26, 3.2, 1.02], [6.7, 10.54, 8.4], [0.77, 7.45, 1.25], [10.23, 1.02, 4.78], [4.71, 7.71, 2.96]], "Y": [[0.16, 4.14, 0.5], [4.06, 2.45, 1.46], [3.77, 0.04, 4.27], [5.3, 6.51, 10.43], [9.28, 9.5, 6.89], [8.48, 8.55, 10.06], [9.34, 3.93, 4.01], [2.93, 5.3, 2.66], [6.04, 10.34, 1.18], [9.64, 1.05, 10.33], [8.07, 6.44, 2.01], [2.06, 1.41, 8.54]]}}, "density": {"method": "The volume that VASP's r²SCAN+rVV10 gave after the learned potential's quench.", "known_error": "It was 4% from the measured density (root mean square) in 45 oxide glasses and dense films.", "g_per_cm3": 3.77}, "thermal_conductivity": {"method": "Calculated by the harmonic theory of Allen and Feldman, in r²SCAN+rVV10 without spin, by our plane-wave PAW DFT code. That relaxed the cell's atoms again at its volume, to 0.003 eV/Å, and found its force constants by perturbation theory, at 500 eV and Γ. They were interpolated to 4×4×4 wavevectors, with the long-ranged forces of the Born charges. A mode's diffusivity sums its couplings to the others by the heat flux, and we gave that sum's delta function a Gaussian's standard deviation of 1.4 meV, which is four spacings of the lower half of the modes. The modes have Bose–Einstein statistics, and the structure is frozen at every temperature. Anharmonicity, the long free paths of sound waves, any electrons' heat and a film's interfaces are left out.", "known_error": "It usually reads low, and it failed its check on films. For about 55 bulk oxide glasses at room temperature, it gave a median 0.8 of the measured value, and 0.65 to 1.1 for eight in ten. About a quarter of those were measured as diffusivities, which we multiplied by our own heat capacities. For 19 oxide and nitride films the median was 0.8 too, but that range was 0.5 to 1.6, and it predicted the changes between one laboratory's films no better than assuming none. In–Zn and In–Ga–Zn oxides read 0.45 to 0.75, and no oxide of Hf or Zr could be checked. Other temperatures are nearly unchecked, and the cold values can be much lower still, as Si₃N₄'s was at 100 K.", "at_300_k_w_per_m_k": 0.968, "along_x_y_and_z_at_300_k_w_per_m_k": [0.956, 1.0, 0.946], "by_temperature_w_per_m_k": {"100 K": 0.443, "150 K": 0.646, "200 K": 0.791, "250 K": 0.894, "300 K": 0.968, "400 K": 1.06, "500 K": 1.12, "600 K": 1.15}}, "dielectric_response": {"method": "Perturbation theory in r²SCAN+rVV10 by our DFT code, on a shifted 2×2×2 mesh, with the ions' part from the harmonic modes at Γ. One soft mode can dominate that part in a cell.", "known_error": "These weren't themselves checked against measurements. In 356 oxide cells both constants were a median 2% above those of a method in VASP, whose static constant erred by about 25% against measured oxides. That one was 1.6 to 1.8 times too high for five of nine films with much La or Zr, and only 0.4 to 0.6 of the four highest measured constants, those of Nb₂O₅, SrTa₂O₆, LaLuO₃ and a bismuth borate.", "electronic_dielectric_constant": 3.06, "static_dielectric_constant": 9.84, "mean_born_charges_e": {"Al": 2.75, "O": -1.96, "Si": 3.14, "Y": 3.62}}, "run_times": ["r²SCAN+rVV10 relaxation, perturbation theory with a field and Allen–Feldman sums in our DFT code (98 atoms): 352 s on 16 vCPUs (AMD EPYC)."]}